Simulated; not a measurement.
{"formula": "Pr2Fe17N3", "space_group": "R-3m", "property": "magnetic ground state among collinear orders", "method": {"name": "r²SCAN", "program": "our DFT code", "known_error": "On metals of V to Ni other than oxides and halides in our tests, it told rightly whether a magnet has a net moment or is an antiferromagnet in 82 of 96, made strong magnets' net moments 14% too large on average, and gave moments to 13 of 22 that have no magnetic order. Its competing phases and elements may have used any of our builds. Put on one zero, their energies agreed within 0.13 meV per atom in nine of ten, but about one magnetic run in fifty ended in another state."}, "notes": ["The moments are spins alone, and a site's is that within a sphere whose radius is about 0.4 of its atom's shortest bond.", "A label such as Fe1 counts that element's sites, in the structure's order.", "Moments that are too large can reverse the polarisation's sign, as they do in iron.", "Pr is calculated as trivalent, with its 4f electrons held in the core, so their moment and levels are left out. Its PAW file is pslibrary's, regenerated with an added f projector that was set by agreement with VASP.", "In our tests r²SCAN made most magnetic metals' net moments too large, a few by over half. A weak moment can be several times too large, and even a large one may not be real.", "r²SCAN puts the magnetic metals Cr, Fe and Co too low in energy beside many of their compounds, so this crystal's energy above the hull may be too high."], "caution": "Some of these results are doubtful; see the notes after them.", "values": {"magnetic_order_without_4f_moments": "ferromagnetic", "kind_of_order_is_decided_in_this_method": true, "net_moment_without_4f_moments_μB_per_formula_unit": 44.92, "magnetisation_without_4f_moments_T": 1.84, "site_moments_without_4f_moments_μB": {"Pr": -0.13, "Fe1": 3.02, "Fe2": 2.87, "Fe3": 2.6, "Fe4": 2.65, "N": 0.05}, "spin_polarisation_at_fermi_level_percent_without_4f_moments": -1, "list_of_orders": [{"order": "parallel spins", "energy_meV_per_magnetic_atom": 0}, {"order": "spins opposed in none of the Fe1–Fe1 pairs at 2.38 Å, none of the Fe2–Fe3 pairs at 2.47 Å, 1/3 of the Fe2–Fe4 pairs at 2.51 Å, 1/3 of the Fe1–Fe4 pairs at 2.68 Å, none of the Fe3–Fe3 pairs at 3.83 Å and none of the Fe4–Fe4 pairs at 3.87 Å", "energy_meV_per_magnetic_atom": 133}, {"order": "spins opposed in none of the Fe1–Fe1 pairs at 2.38 Å, none of the Fe2–Fe3 pairs at 2.47 Å, none of the Fe2–Fe4 pairs at 2.51 Å, all of the Fe1–Fe4 pairs at 2.68 Å, none of the Fe3–Fe3 pairs at 3.83 Å and none of the Fe4–Fe4 pairs at 3.87 Å", "energy_meV_per_magnetic_atom": 160}, {"order": "spins opposed in all of the Fe1–Fe1 pairs at 2.38 Å, half of the Fe2–Fe3 pairs at 2.47 Å, none of the Fe2–Fe4 pairs at 2.51 Å, none of the Fe1–Fe4 pairs at 2.68 Å, all of the Fe3–Fe3 pairs at 3.83 Å and all of the Fe4–Fe4 pairs at 3.87 Å", "energy_meV_per_magnetic_atom": 211}]}, "structure": {"cell": {"a": 8.835, "c": 12.591}, "sites": [["Pr", "6c", 0, 0, 0.3431], ["Fe", "6c", 0, 0, 0.0945], ["Fe", "9d", 0.5, 0, 0.5], ["Fe", "18f", 0.283, 0, 0], ["Fe", "18h", 0.1606, 0.8394, 0.1796], ["N", "9e", 0.5, 0, 0]], "relaxed_in": "r²SCAN", "starting_structure": "a calculated one from the Materials Project"}, "ground_state": {"method": "r²SCAN", "program": "our DFT code", "energy_above_hull_meV_per_atom": 90}, "notes_on_the_results": {"notes": ["By their coarse meshes of k-points, the list's energies can be several meV off.", "The polarisation is averaged over about 0.1 eV, and is negative since it favours the minority spin.", "The pairs that N bridges at over 140° are Fe–N–Fe at 3.83 Å (180°) and 3.87 Å (180°).", "This is the lowest state found from 17 collinear starts. The list's distances and energies, per Fe, are from rougher runs with fewer k-points, on the structure relaxed from parallel spins. With the two compared states relaxed and with the full k-points, the best other state lies 132 meV per Fe higher. The list leaves out further states, from +254 up."]}}